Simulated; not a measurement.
{"formula": "CsBaMnO4", "space_group": "Pnma", "property": "relaxed structure and formation energy", "method": {"name": "r²SCAN+U (U = 1.7 eV on Mn)", "program": "dft", "known_error": "On oxides and halides with a U in our tests, it missed measured formation enthalpies by 0.03 eV per atom and volumes by 1% on average. Its competing phases and elements may have used any of our builds. Put on one zero, their energies agreed within 0.13 meV per atom in nine of ten, but about one magnetic run in fifty ended in another state."}, "notes": ["The hull is built from a list of measured and predicted phases of these elements, in the same method. Most of those were relaxed by a learned potential and then loosely by DFT, which in a few left the potential's cell as it was.", "The energies of the metals with a U, and of O₂, F₂ and Cl₂, each have a shift that is fitted to measured formation enthalpies.", "A label such as O1 counts that element's sites, in the structure's order.", "The formation energy is relative to bcc Cs, bcc Ba, Mn's fitted energy and O₂'s fitted energy.", "Our list of phases has no other structure of this formula, so none was compared.", "In our tests on oxides, the gap in r²SCAN with a U missed measured ones by 0.5 eV on average, and was about as often too wide as too narrow.", "r²SCAN+U can choose the wrong magnetic order, or give one to a crystal that really has none."], "caution": "Some of these results are doubtful; see the notes after them.", "structure": {"cell": {"a": 8.113, "b": 5.946, "c": 10.507}, "sites": [["Cs", "4c", 0.1456, 0.25, 0.0837], ["Ba", "4c", 0.0014, 0.25, 0.6898], ["Mn", "4c", 0.2214, 0.25, 0.4129], ["O", "4c", 0.0138, 0.25, 0.4216], ["O", "4c", 0.2933, 0.25, 0.5648], ["O", "8d", 0.2177, 0.5134, 0.836]], "relaxed_in": "r²SCAN+U (U = 1.7 eV on Mn)", "before_relaxation": {"source": "a guess, made by putting other elements into another crystal's structure, and relaxing or resizing it with learned potentials", "space_group": "Pnma", "cell": {"a": 8.089, "b": 5.984, "c": 10.512}, "sites": [["Cs", "4c", 0.1409, 0.25, 0.0833], ["Ba", "4c", 0.0032, 0.25, 0.6884], ["Mn", "4c", 0.2189, 0.25, 0.4115], ["O", "4c", 0.0101, 0.25, 0.4223], ["O", "4c", 0.2946, 0.25, 0.563], ["O", "8d", 0.2203, 0.5137, 0.8341]]}}, "values": {"formation_energy_eV_per_atom": -2.22, "energy_above_hull_meV_per_atom": 0, "band_gap_eV": 2.08, "gap_is_direct": false, "least_direct_gap_eV": 2.13, "density_g_per_cm3": 5.1, "volume_Å3_per_atom": 18.1, "magnetic_order": "ferromagnetic", "kind_of_order_is_decided_in_this_method": false, "net_moment_μB_per_formula_unit": 2.0, "dimensions_of_bonding": 3, "is_polar": false, "nearest_neighbours_Å": {"Mn–O": 1.69, "Ba–O": 2.71, "Cs–O": 2.99}, "neighbours": {"Cs": "10 O at 2.99 to 3.37 Å [1 more O at 3.71 Å]", "Ba": "9 O at 2.71 to 3.20 Å", "Mn": "4 O (1 at 1.69 and 3 at 1.70 Å) [MnO₄ tetrahedron]", "O1": "1 Mn at 1.69 Å, 3 Ba (1 at 2.82 and 2 at 3.20 Å) and 1 Cs at 2.99 Å", "O2": "1 Mn at 1.70 Å, 2 Ba at 2.71 and 3.08 Å and 3 Cs (2 at 3.02 and 1 at 3.26 Å)", "O3": "1 Mn at 1.70 Å, 2 Ba at 2.80 and 2.81 Å and 3 Cs (1 at 3.09, 1 at 3.20 and 1 at 3.37 Å)"}, "shortest_distances_of_other_pairs_Å": {"Ba–Mn": 3.41, "Cs–Mn": 3.44, "Cs–Ba": 3.99}, "lowest_mixture_of_other_formulas": [{"formula": "Ba6Mn5O16", "space_group": "Cmce", "share_of_atoms": 0.551, "formation_energy_eV_per_atom": -2.586, "structure_is_from": "the Materials Project"}, {"formula": "Cs3MnO4", "space_group": "Pnma", "share_of_atoms": 0.327, "formation_energy_eV_per_atom": -1.795, "structure_is_by_analogy": true}, {"formula": "BaO2", "space_group": "I4/mmm", "share_of_atoms": 0.061, "formation_energy_eV_per_atom": -2.186, "structure_is_from": "the Materials Project"}, {"formula": "CsO2", "space_group": "C2/c", "share_of_atoms": 0.061, "formation_energy_eV_per_atom": -1.056, "structure_is_from": "our own calculations"}], "energy_above_that_mixture_meV_per_atom": -10}, "notes_on_the_results": {"notes": ["DFT reaches this structure both by itself and after a learned potential has taken the relaxation's first steps. No distortion of lower symmetry was looked for, except any that an order of spins or orbitals brings, so the crystal may be unstable against one.", "The lowest orders that were compared lie within 1 meV per magnetic atom of each other, so in this method the crystal would order only below about 10 K, if at all, unless other pairs of spins couple more strongly.", "Through its 9 O, Ba shares faces with 2 Ba, edges with 2 Ba and 3 Mn, and corners with 2 Ba and 3 Mn. Through its 4 O, Mn shares edges with 3 Ba, and corners with 3 Ba. That count leaves out Cs.", "The relaxed crystal is itself among the listed phases, one built by analogy with a form of KBaMnO₄.", "The magnetic order is undecided, since the lowest states are too close to rank with confidence.", "The gap depends on the order: in r²SCAN+U and on the same k-points, another state, with opposed spins and no net moment, has a gap that is 0.10 eV wider.", "Occupations of the d shells' natural orbitals, out of 1 for each spin, with U = 1.7 eV on Mn: Mn, majority 0.99 × 2, 0.49, 0.48 × 2 and minority 0.39 × 3, 0.26 × 2.", "The electrons with a U may settle in several states, and this is the lowest that a search found in this cell.", "The band gap is indirect, from a point near k = (0.35, 0, 0) to the zone-boundary point k = (0, 0.5, 0.5). Both edges of the gap belong to the majority spin. The least direct gap within one spin lies at a point near k = (0.21, 0, 0). Here k is in the reciprocal axes of the conventional cell."]}, "run_times": {"relaxation_and_ground_state": ["The learned potential PET-OMat, first guess at the structure, which DFT may not use (28 atoms): 18 s on 4 vCPUs (Intel Xeon).", "r²SCAN+U single point, 13 runs (28 atoms): from 24 s (12 k-points, light settings) to 86 s (16 k-points, spin-polarised) on 4 vCPUs (Intel Xeon), summing to 12 min.", "r²SCAN+U single point, 8 runs (spin-polarised): from 11 s (56 atoms, 8 k-points, light settings) to 66 s (28 atoms, 80 k-points) on 16 vCPUs, summing to 4.2 min.", "r²SCAN+U search for the lowest filling of the orbitals, 3 runs (28 atoms, 8 k-points, spin-polarised, light settings): 57 s to 2.3 min each on 4 vCPUs (Intel Xeon), summing to 4.4 min.", "r²SCAN+U relaxation, 2 runs (28 atoms, spin-polarised): 33 s (12 k-points, 4 steps) and 41 s (16 k-points, 8 steps) on 16 vCPUs (Intel Xeon).", "r²SCAN+U single point with band energies, 3 runs (28 atoms, 80 k-points, spin-polarised): from 37 s (bands at 7 k-points) to 1.7 min (bands at 58 k-points) on 16 vCPUs (Intel Xeon), summing to 3.0 min.", "Together these used 3.4 vCPU-hours."]}}